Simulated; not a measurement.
{"formula": "Cu5Au7Sn", "space_group": "Imm2", "property": "relaxed structure and formation energy", "method": {"name": "r²SCAN", "program": "dft", "known_error": "On alloys and other crystals with few anions or none in our tests, it missed measured formation enthalpies by 0.05 eV per atom and volumes by 1.5% on average. Its competing phases and elements may have used any of our builds. Put on one zero, their energies agreed within 0.13 meV per atom in nine of ten, but about one magnetic run in fifty ended in another state."}, "notes": ["A learned potential took the relaxation's first steps, and DFT finished it. No distortion of lower symmetry was looked for, except any that an order of spins or orbitals brings, so the crystal may be unstable against one.", "The values with spin–orbit coupling rest on a further run, with no atom moved. All the others leave it out.", "The hull is built from a list of measured and predicted phases of these elements, in the same method. Most of those were relaxed by a learned potential and then loosely by DFT, which in a few left the potential's cell as it was.", "In our tests the cohesive energies of 22 transition metals missed by 0.4 eV per atom on average, and a compound carries its elements' errors in proportion.", "The states at the Fermi level are averaged over about 0.1 eV.", "A label such as Cu1 counts that element's sites, in the structure's order.", "The formation energy is relative to fcc Cu, fcc Au and grey Sn.", "Our list of phases has no other structure of this formula, so none was compared.", "r²SCAN puts grey tin, the reference for Sn, about 0.1 eV per atom too far below white tin, the metal (against the real difference in Mehl et al., arXiv:2010.07168). So a metal's formation energy can be about 0.1 eV too high for each Sn atom, as our fit to measured intermetallics also finds, with a wide scatter. That changes its energy above the hull only where elemental Sn is a competing phase."], "values": {"formation_energy_eV_per_atom": 0.007, "energy_above_hull_meV_per_atom": 71, "cohesive_energy_eV_per_atom": 3.58, "band_gap_eV": 0.0, "states_at_fermi_level_per_eV_per_atom": 0.28, "unenhanced_sommerfeld_coefficient_mJ_per_K2_per_mol_of_atoms": 0.65, "density_g_per_cm3": 14.36, "volume_Å3_per_atom": 16.15, "magnetic_order": "none", "formation_energy_with_spin_orbit_eV_per_atom": 0.005, "band_gap_with_spin_orbit_eV": 0.0, "states_at_fermi_level_with_spin_orbit_per_eV_per_atom": 0.28, "dimensions_of_bonding": 3, "is_polar": true, "nearest_neighbours_Å": {"Cu–Cu": 2.52, "Cu–Au": 2.6, "Au–Sn": 2.9}, "neighbours": {"Cu1": "4 Cu at 2.52 Å, 6 Au (2 at 2.71, 2 at 2.72 and 2 at 2.83 Å) and 2 Sn at 3.25 Å [distorted icosahedron]", "Cu2": "3 Cu (1 at 2.52, 1 at 2.64 and 1 at 2.65 Å), 7 Au at 2.60 to 2.79 Å and 1 Sn at 3.20 Å", "Au1": "4 Cu at 2.62 Å, 6 Au (2 at 2.74, 2 at 2.80 and 2 at 2.83 Å) and 2 Sn at 3.59 Å", "Au2": "6 Cu (4 at 2.67 and 2 at 2.83 Å), 1 Sn at 2.90 Å and 7 Au (1 at 2.98, 2 at 3.02 and 4 at 3.28 Å)", "Au3": "4 Cu at 2.70 Å, 5 Au (2 at 2.74, 1 at 2.98 and 2 at 3.11 Å) and 1 Sn at 3.15 Å", "Au4": "5 Cu (2 at 2.65, 1 at 2.71 and 2 at 2.79 Å), 6 Au at 2.83 to 3.28 Å and 1 Sn at 2.95 Å", "Au5": "5 Cu (2 at 2.60, 2 at 2.71 and 1 at 2.72 Å), 5 Au at 2.80 to 3.11 Å and 2 Sn at 3.16 Å", "Sn": "10 Au (8 at 2.90 to 3.16 and 2 at 3.59 Å) and 6 Cu (4 at 3.20 and 2 at 3.25 Å)"}, "lowest_mixture_of_other_formulas": [{"formula": "CuAu", "space_group": "P4/mmm", "share_of_atoms": 0.462, "formation_energy_eV_per_atom": -0.055, "structure_is_from": "the Materials Project"}, {"formula": "Cu2Au3", "space_group": "I4/mmm", "share_of_atoms": 0.385, "formation_energy_eV_per_atom": -0.05, "structure_is_from": "Alexandria"}, {"formula": "AuSn", "space_group": "P6_3/mmc", "share_of_atoms": 0.154, "formation_energy_eV_per_atom": -0.13, "structure_is_from": "the Materials Project"}], "energy_above_that_mixture_meV_per_atom": 71}, "structure": {"cell": {"a": 5.287, "b": 8.804, "c": 9.02}, "sites": [["Cu", "2a", 0, 0, 0], ["Cu", "8e", 0.2507, 0.2427, 0.0103], ["Au", "2a", 0, 0, 0.521], ["Au", "2b", 0, 0.5, 0.611], ["Au", "2b", 0, 0.5, 0.9409], ["Au", "4d", 0, 0.1666, 0.2531], ["Au", "4d", 0, 0.1956, 0.766], ["Sn", "2b", 0, 0.5, 0.2898]], "relaxed_in": "r²SCAN", "before_relaxation": {"source": "a calculated one from the Alexandria database", "space_group": "Imm2", "cell": {"a": 5.243, "b": 9.011, "c": 9.218}, "sites": [["Cu", "2a", 0, 0, 0], ["Cu", "8e", 0.2479, 0.245, 0.0135], ["Au", "2a", 0, 0, 0.5301], ["Au", "2b", 0, 0.5, 0.5985], ["Au", "2b", 0, 0.5, 0.9213], ["Au", "4d", 0, 0.1616, 0.2576], ["Au", "4d", 0, 0.1972, 0.7685], ["Sn", "2b", 0, 0.5, 0.2755]]}}, "notes_on_the_results": {"notes": ["No lower state came from starting with parallel spins."]}, "run_times": {"relaxation_and_ground_state": ["The learned potential PET-MAD, first guess at the structure, which DFT may not use (13 atoms): 9 s on 4 vCPUs (AMD EPYC).", "r²SCAN single point, 4 runs (13 atoms): from 33 s (160 k-points, light settings) to 90 s (160 k-points, spin-polarised, light settings) on 4 vCPUs (Intel Xeon), summing to 3.8 min.", "r²SCAN single point (13 atoms, 500 k-points): 59 s on 16 vCPUs (Intel Xeon).", "r²SCAN relaxation (13 atoms, 180 k-points, 6 steps): 58 s on 16 vCPUs (Intel Xeon).", "r²SCAN single point with band energies (13 atoms, 256 k-points, bands at 228 k-points): 63 s on 16 vCPUs (Intel Xeon).", "r²SCAN single point with density of states (13 atoms, 144 k-points, 1,152-point k-mesh for the density of states): 40 s on 16 vCPUs (Intel Xeon).", "r²SCAN+SOC single point with density of states (13 atoms, 144 k-points, 1,152-point k-mesh for the density of states): 3.0 min on 16 vCPUs (Intel Xeon).", "Together these used 2.0 vCPU-hours."]}}